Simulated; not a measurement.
{"film": "amorphous In–Ga–Zn oxide (In:Ga:Zn = 1:4:1)", "defect": "none", "method": "Plane-wave PAW DFT in VASP 6.6.1, with the potentials In_d, Ga_d_GW, Zn, O and H, at 450 eV, in a periodic amorphous cell of about 72 metal atoms, made self-consistent at the one k-point (¼, ¼, ¼). Each run begins with a rough one in PBEsol, which in a charged cell gives a BRMIX warning, as it starts from neutral atoms. Every run is a single point at a structure that r²SCAN relaxed in our DFT code, in a cell that a learned potential had quenched. The O K edge is the absorption of X-rays by one O's 1s electron, in the dipole approximation, as the mean of three polarisations. The cell is made self-consistent, without spin, with a whole 1s electron or half of one taken from that O and from the cell, in the meta-GGA r²SCAN or LAK. With that density held, the empty levels are found at four special k-points. A line's energy is its level, plus the cost in total energy of the whole hole in the same functional, plus one constant for each method, which puts crystalline ZnO's highest peak at 537.6 eV, the median of seven published spectra, which span 1.1 eV. Lines are Gaussians, 1 eV wide at half height, and there are no vibrations or excitations of a second electron. Everything is for 528 to 548 eV. The edge is where the cross-section first reaches 0.25 Mb, the mean energy is weighted by it, and a peak is a maximum that stands out by 3% of the highest. An initial-state shift is the depth of r²SCAN's 1s level with no hole, less the mean in the perfect cell. The O were drawn at random. In, Ga and Zn count as bonded to O within 2.65, 2.35 and 2.5 Å, and to H within 2.45, 2.2 and 2.25, and H to O within 1.3.", "film's_making": "The film is modelled by 8 cubic, periodic and stoichiometric cells of 174 atoms, with no surface and no hydrogen of their own. A learned potential cooled each from a melt, at 10 K/ps from 1,900 to 700 K, at no pressure. r²SCAN relaxed the cells to zero pressure, though a cube keeps a shear stress of about 1 GPa, and aged them: it put a vacancy (neutral, and +2) or a proton at each O, or a hydride beside each metal atom, relaxed, undid that and relaxed again, and kept any form that was over 0.04 eV lower with no O–O or metal–metal bond. A wider search can still find lower ones. A sputtered or ALD film isn't made so, and its structure may differ.", "known_errors": "At three sites in r²SCAN with a whole hole, a 3×3×3 mesh in place of the four k-points changed the cross-section by 1% on average, and moved the edge and peaks by at most 0.1 eV, though a faint peak can come or go. No larger cell was tried, and no second code has repeated a spectrum.", "lab_check": "Six measured peaks of crystalline β-Ga₂O₃, In₂O₃ and Mg(OH)₂ were compared with our nearest ones. On the scale that we had fixed beforehand, from the highest peaks of ZnO and MgO, r²SCAN's with a whole hole were 1.0 eV off on average, or 30% of the peaks' spacing, which misses our bar of 15%. That matched different peaks of MgO, so after seeing the spectra we set the scale here on ZnO alone. On it the miss is 0.5 eV (15%) with a whole hole in either functional, which is no fresh test. Half a hole does as well on the oxides, but gives no separate first peak in the hydroxide. The heights weren't checked, and we found no measured spectrum of a film like these or of a defect.", "series": "O K edges: perfect cells of amorphous In–Ga–Zn oxide (In:Ga:Zn = 1:4:1)", "cell": {"name": "cell 2", "atoms": "In12 Ga48 Zn12 O102", "side_Å": 12.82, "film's_density_g/cm³": 5.53}, "atoms": [{"O": "atom 164", "neighbours_(and_how_many_O_each_metal_has)": "Ga at 1.83 Å (4 O), Ga at 1.92 Å (4 O), Ga at 2.15 Å (5 O)", "initial-state_shift_in_r²SCAN_eV": 0.22, "cross-section_in_Mb_at_every_0.5_eV_from_528_eV": {"r²SCAN, whole hole": "0.00 0.00 0.00 0.00 0.00 0.00 0.01 0.06 0.14 0.26 0.52 0.88 1.06 1.07 1.02 1.01 1.07 1.03 0.91 0.86 0.76 0.57 0.53 0.62 0.62 0.51 0.39 0.34 0.32 0.34 0.35 0.33 0.30 0.30 0.32 0.35 0.37 0.37 0.36 0.38 0.42"}, "peaks_in_eV_(and_Mb)": {"r²SCAN, whole hole": "534.3 (1.08), 536.1 (1.07), 539.7 (0.64), 542.9 (0.35)", "r²SCAN, half a hole": "534.3 (0.99), 536.9 (1.29), 539.7 (0.84)", "LAK, whole hole": "536.0 (1.05), 539.8 (0.61)"}, "edge_eV": {"r²SCAN, whole hole": 532.45, "r²SCAN, half a hole": 532.52, "LAK, whole hole": 532.41}, "mean_energy_eV": {"r²SCAN, whole hole": 538.47, "r²SCAN, half a hole": 538.84, "LAK, whole hole": 538.47}}, {"O": "atom 87", "neighbours_(and_how_many_O_each_metal_has)": "Ga at 1.86 Å (4 O), Ga at 1.92 Å (5 O), In at 2.09 Å (5 O)", "initial-state_shift_in_r²SCAN_eV": 0.29, "cross-section_in_Mb_at_every_0.5_eV_from_528_eV": {"r²SCAN, whole hole": "0.00 0.00 0.00 0.00 0.00 0.00 0.00 0.02 0.07 0.22 0.53 0.77 0.75 0.74 0.77 0.78 0.98 1.13 1.11 0.99 0.93 0.88 0.78 0.74 0.70 0.59 0.52 0.52 0.46 0.39 0.34 0.28 0.27 0.26 0.24 0.26 0.27 0.26 0.29 0.34 0.36"}, "peaks_in_eV_(and_Mb)": {"r²SCAN, whole hole": "533.6 (0.79), 536.7 (1.14)", "r²SCAN, half a hole": "536.7 (1.18), 538.2 (1.14)", "LAK, whole hole": "533.6 (0.77), 536.6 (1.07)"}, "edge_eV": {"r²SCAN, whole hole": 532.56, "r²SCAN, half a hole": 532.48, "LAK, whole hole": 532.54}, "mean_energy_eV": {"r²SCAN, whole hole": 538.63, "r²SCAN, half a hole": 539.07, "LAK, whole hole": 538.62}}, {"O": "atom 165", "neighbours_(and_how_many_O_each_metal_has)": "Ga at 1.87 Å (4 O), Ga at 2.04 Å (6 O), In at 2.08 Å (5 O)", "initial-state_shift_in_r²SCAN_eV": -0.02, "cross-section_in_Mb_at_every_0.5_eV_from_528_eV": {"r²SCAN, whole hole": "0.00 0.00 0.00 0.00 0.00 0.02 0.08 0.16 0.26 0.44 0.69 0.90 0.92 0.97 1.10 1.16 0.89 0.61 0.58 0.57 0.55 0.62 0.67 0.63 0.60 0.58 0.54 0.45 0.37 0.35 0.36 0.41 0.44 0.40 0.38 0.36 0.30 0.29 0.33 0.38 0.41"}, "peaks_in_eV_(and_Mb)": {"r²SCAN, whole hole": "535.4 (1.17), 539.0 (0.67), 543.9 (0.44)", "r²SCAN, half a hole": "535.4 (1.38), 539.3 (0.84), 543.7 (0.53)", "LAK, whole hole": "535.3 (1.15), 539.0 (0.63), 543.8 (0.43)"}, "edge_eV": {"r²SCAN, whole hole": 531.97, "r²SCAN, half a hole": 531.97, "LAK, whole hole": 531.98}, "mean_energy_eV": {"r²SCAN, whole hole": 538.49, "r²SCAN, half a hole": 538.79, "LAK, whole hole": 538.48}}, {"O": "atom 170", "neighbours_(and_how_many_O_each_metal_has)": "Ga at 1.95 Å (5 O), Ga at 1.99 Å (5 O), Ga at 2.01 Å (5 O), Ga at 2.08 Å (6 O)", "initial-state_shift_in_r²SCAN_eV": 0.41, "cross-section_in_Mb_at_every_0.5_eV_from_528_eV": {"r²SCAN, whole hole": "0.00 0.00 0.00 0.00 0.00 0.00 0.00 0.01 0.04 0.10 0.23 0.51 1.01 1.54 1.67 1.25 0.86 0.72 0.57 0.47 0.43 0.41 0.42 0.50 0.64 0.79 0.85 0.81 0.74 0.73 0.66 0.50 0.44 0.45 0.44 0.41 0.36 0.30 0.28 0.28 0.29"}, "peaks_in_eV_(and_Mb)": {"r²SCAN, whole hole": "534.8 (1.70), 540.9 (0.85)", "r²SCAN, half a hole": "535.0 (1.70), 541.1 (1.00)", "LAK, whole hole": "534.8 (1.64), 541.0 (0.80)"}, "edge_eV": {"r²SCAN, whole hole": 533.06, "r²SCAN, half a hole": 533.09, "LAK, whole hole": 533.04}, "mean_energy_eV": {"r²SCAN, whole hole": 539.07, "r²SCAN, half a hole": 539.43, "LAK, whole hole": 539.08}}, {"O": "atom 159", "neighbours_(and_how_many_O_each_metal_has)": "Ga at 1.80 Å (4 O), Ga at 1.92 Å (6 O), Ga at 1.93 Å (5 O)", "initial-state_shift_in_r²SCAN_eV": -0.56, "cross-section_in_Mb_at_every_0.5_eV_from_528_eV": {"r²SCAN, whole hole": "0.00 0.00 0.00 0.00 0.00 0.00 0.02 0.04 0.09 0.18 0.32 0.49 0.67 0.77 0.80 0.74 0.67 0.67 0.71 0.81 0.90 0.94 0.92 0.87 0.88 0.90 0.87 0.81 0.74 0.70 0.61 0.47 0.41 0.38 0.32 0.27 0.25 0.29 0.34 0.34 0.34"}, "peaks_in_eV_(and_Mb)": {"r²SCAN, whole hole": "535.0 (0.80), 538.6 (0.94), 540.4 (0.91)", "r²SCAN, half a hole": "535.0 (0.70), 540.9 (1.07)", "LAK, whole hole": "535.0 (0.76), 538.6 (0.91)"}, "edge_eV": {"r²SCAN, whole hole": 532.77, "r²SCAN, half a hole": 532.86, "LAK, whole hole": 532.77}, "mean_energy_eV": {"r²SCAN, whole hole": 539.39, "r²SCAN, half a hole": 539.91, "LAK, whole hole": 539.42}}, {"O": "atom 166", "neighbours_(and_how_many_O_each_metal_has)": "Ga at 1.86 Å (4 O), Ga at 1.88 Å (4 O), Ga at 1.92 Å (4 O)", "initial-state_shift_in_r²SCAN_eV": 0.36, "cross-section_in_Mb_at_every_0.5_eV_from_528_eV": {"r²SCAN, whole hole": "0.00 0.00 0.00 0.00 0.00 0.00 0.00 0.01 0.02 0.07 0.20 0.44 0.80 1.10 1.18 1.08 0.95 0.79 0.73 0.89 1.03 0.97 0.85 0.80 0.79 0.69 0.52 0.47 0.50 0.51 0.45 0.39 0.34 0.30 0.25 0.23 0.26 0.29 0.31 0.34 0.38"}, "peaks_in_eV_(and_Mb)": {"r²SCAN, whole hole": "534.9 (1.18), 538.1 (1.03), 542.2 (0.51)", "r²SCAN, half a hole": "535.4 (1.05), 538.4 (1.22), 541.8 (0.73)", "LAK, whole hole": "534.8 (1.13), 538.1 (0.97), 542.3 (0.53)"}, "edge_eV": {"r²SCAN, whole hole": 533.13, "r²SCAN, half a hole": 533.22, "LAK, whole hole": 533.08}, "mean_energy_eV": {"r²SCAN, whole hole": 538.89, "r²SCAN, half a hole": 539.4, "LAK, whole hole": 538.88}}, {"O": "atom 136", "neighbours_(and_how_many_O_each_metal_has)": "Ga at 1.83 Å (4 O), Ga at 1.87 Å (5 O), Ga at 2.01 Å (6 O)", "initial-state_shift_in_r²SCAN_eV": -0.28, "cross-section_in_Mb_at_every_0.5_eV_from_528_eV": {"r²SCAN, whole hole": "0.00 0.00 0.00 0.00 0.00 0.00 0.00 0.02 0.05 0.12 0.25 0.46 0.78 1.05 1.20 1.39 1.24 0.90 0.75 0.71 0.67 0.57 0.54 0.60 0.67 0.68 0.63 0.58 0.56 0.52 0.47 0.44 0.40 0.38 0.39 0.39 0.36 0.36 0.37 0.38 0.39"}, "peaks_in_eV_(and_Mb)": {"r²SCAN, whole hole": "535.6 (1.40), 540.3 (0.68)", "r²SCAN, half a hole": "535.8 (1.42), 540.3 (0.84)", "LAK, whole hole": "535.6 (1.37), 540.4 (0.66)"}, "edge_eV": {"r²SCAN, whole hole": 533.0, "r²SCAN, half a hole": 533.21, "LAK, whole hole": 532.95}, "mean_energy_eV": {"r²SCAN, whole hole": 539.06, "r²SCAN, half a hole": 539.53, "LAK, whole hole": 539.06}}, {"O": "atom 127", "neighbours_(and_how_many_O_each_metal_has)": "Ga at 1.85 Å (4 O), Ga at 1.86 Å (4 O), Ga at 1.97 Å (5 O)", "initial-state_shift_in_r²SCAN_eV": 0.11, "cross-section_in_Mb_at_every_0.5_eV_from_528_eV": {"r²SCAN, whole hole": "0.00 0.00 0.00 0.00 0.00 0.00 0.01 0.05 0.15 0.34 0.60 0.79 0.87 1.03 1.15 0.92 0.59 0.47 0.57 0.69 0.71 0.74 0.80 0.70 0.60 0.63 0.70 0.68 0.57 0.48 0.44 0.42 0.41 0.40 0.35 0.31 0.33 0.38 0.43 0.43 0.43"}, "peaks_in_eV_(and_Mb)": {"r²SCAN, whole hole": "534.9 (1.15), 539.0 (0.80), 541.2 (0.71)", "r²SCAN, half a hole": "535.1 (1.38), 539.0 (0.89), 541.1 (0.96)", "LAK, whole hole": "534.9 (1.13), 539.0 (0.76), 541.3 (0.67)"}, "edge_eV": {"r²SCAN, whole hole": 532.29, "r²SCAN, half a hole": 532.44, "LAK, whole hole": 532.18}, "mean_energy_eV": {"r²SCAN, whole hole": 539.0, "r²SCAN, half a hole": 539.4, "LAK, whole hole": 538.96}}], "mean_spectrum_of_those_atoms": {"cross-section_in_Mb_at_every_0.5_eV_from_528_eV": {"r²SCAN, whole hole": "0.00 0.00 0.00 0.00 0.00 0.00 0.02 0.05 0.10 0.22 0.42 0.65 0.86 1.03 1.11 1.04 0.91 0.79 0.74 0.75 0.75 0.71 0.69 0.68 0.69 0.67 0.63 0.58 0.53 0.50 0.46 0.41 0.38 0.36 0.34 0.32 0.31 0.32 0.34 0.36 0.38", "r²SCAN, half a hole": "0.00 0.00 0.00 0.00 0.00 0.01 0.03 0.06 0.11 0.22 0.37 0.53 0.69 0.88 1.06 1.11 1.03 0.92 0.86 0.85 0.86 0.86 0.87 0.88 0.88 0.85 0.80 0.75 0.70 0.66 0.61 0.55 0.50 0.44 0.41 0.39 0.38 0.39 0.40 0.42 0.43", "LAK, whole hole": "0.00 0.00 0.00 0.00 0.00 0.00 0.02 0.05 0.11 0.23 0.42 0.65 0.84 1.00 1.08 1.02 0.88 0.77 0.71 0.72 0.72 0.68 0.65 0.65 0.65 0.64 0.60 0.57 0.52 0.49 0.45 0.41 0.38 0.35 0.33 0.32 0.31 0.31 0.33 0.35 0.37"}, "peaks_in_eV_(and_Mb)": {"r²SCAN, whole hole": "535.0 (1.11)", "r²SCAN, half a hole": "535.4 (1.12), 539.8 (0.88)", "LAK, whole hole": "535.0 (1.08)"}, "edge_eV": {"r²SCAN, whole hole": 532.6, "r²SCAN, half a hole": 532.62, "LAK, whole hole": 532.57}, "mean_energy_eV": {"r²SCAN, whole hole": 538.88, "r²SCAN, half a hole": 539.3, "LAK, whole hole": 538.88}}, "run_times": ["r²SCAN ground state, with core levels and field gradients, in VASP (174 atoms): 726 s on 16 vCPUs (AMD EPYC).", "r²SCAN single point with a core hole, and its absorption at that density, in VASP, 8 runs (174 atoms): 1,928 to 3,062 s each on 16 vCPUs (AMD EPYC, Intel Xeon).", "r²SCAN single point with half a core hole, and its absorption at that density, in VASP, 8 runs (174 atoms): 1,557 to 3,984 s each on 16 vCPUs (AMD EPYC).", "LAK single point with a core hole, and its absorption at that density, in VASP, 8 runs (174 atoms): 1,650 to 2,622 s each on 16 vCPUs (AMD EPYC, Intel Xeon).", "LAK ground state, with core levels and field gradients, in VASP (174 atoms): 1,434 s on 16 vCPUs (AMD EPYC)."]}